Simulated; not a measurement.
{"formula": "Rb4YI7", "space_group": "C2/m", "property": "orbital make-up of the electronic states", "method": {"name": "r²SCAN+rVV10, with Löwdin's projections of the states", "program": "our DFT code", "known_error": "In our tests on 61 crystals, our DFT code and VASP agreed within 0.05 eV on a centre and 1 point on a share nine times in ten, but another choice of orbitals often changes a share by 10 to 60% of itself, and typically moves a centre by 0.1 eV, or by 0.3 for an early metal's d and 0.7 for a metal's p."}, "notes": ["Our DFT code projects the states on free atoms' orbitals, made orthogonal by Löwdin's method, and our own script averages over energy, so counts and shares are approximate.", "A shell's centre is the mean energy of the middle 80% of its filled states, over all its element's atoms, and its marks are the means around their 10% and 90% points. Its count includes its share of the bonds, so a formally empty shell has one too.", "Energies are from the valence-band top, and states are counted down to −17 eV. A shell may have gaps between its marks, so its centre is a mean and needn't be a level. Weight in a distant band can pull a mark far out, and the centre too.", "The shares of the highest filled and the lowest empty state are means over any states that are degenerate with them. Those within 0.3 eV can differ, since a flatter band nearby can outweigh that state.", "The rest of the states lies in shells that aren't named, such as most elements' outer s, or in no orbital, as between the atoms. Most metals' empty p shells aren't projected on, so their neighbours' counts and shares take in part of that weight.", "The d shell of Y is wide enough to take in part of the neighbours' states, so its weight in the filled states can be too high.", "These states are calculated without spin–orbit coupling, which would split I 5p and Rb 4p.", "The remaining notes are on the crystal's structure and ground state.", "The gap of a halide in r²SCAN+rVV10 is typically 25 to 35% too narrow, by our tests.", "With spin–orbit coupling a gap in r²SCAN+rVV10 is usually too narrow, so it needn't be nearer the real one than the gap without."], "values": {"filled_shells": {"Rb 4p": {"electrons_per_atom": 6.0, "centre_eV": -9.81, "lower_mark_eV": -10.0, "upper_mark_eV": -9.6}, "Y 4d": {"electrons_per_atom": 1.8, "centre_eV": null, "lower_mark_eV": null, "upper_mark_eV": -1.1}, "I 5p": {"electrons_per_atom": 5.6, "centre_eV": -0.94, "lower_mark_eV": -2.3, "upper_mark_eV": -0.2}}, "shares_within_0.3_eV_of_the_valence_band_top_percent": {"I 5p": 98, "the rest": 2}, "shares_within_0.3_eV_of_the_conduction_band_bottom_percent": {"Y 4d": 83, "I 5p": 10, "the rest": 7}, "shares_of_the_highest_filled_state_percent": {"I 5p": 99, "the rest": 1}, "shares_of_the_lowest_empty_state_percent": {"Y 4d": 83, "I 5p": 11, "the rest": 6}}, "structure": {"cell": {"a": 17.953, "b": 5.98, "c": 11.994, "beta": 107.86}, "sites": [["Rb", "4i", 0.2518, 0, 0.6834], ["Rb", "4i", 0.4785, 0, 0.2888], ["Y", "2a", 0, 0, 0], ["I", "2b", 0, 0.5, 0], ["I", "4i", 0.1333, 0, 0.8955], ["I", "4i", 0.1095, 0, 0.2455], ["I", "4i", 0.3512, 0, 0.4591]], "relaxed_in": "r²SCAN+rVV10", "starting_structure": "a calculated one from the Alexandria database"}, "ground_state": {"method": "r²SCAN+rVV10", "program": "our DFT code", "energy_above_hull_meV_per_atom": 77, "magnetic_order": "none"}, "notes_on_the_results": {"notes": ["Part of Y 4d lies far down, among the s bands, which pull its lower mark down to −10.1 eV, and can pull its centre too, which comes out at −2.56 eV, so neither is given as a value.", "The highest energy at which Rb 4p holds most of the states is −9.56 eV, and the next band begins 5.85 eV above that."]}, "run_times": {"this_property": ["Our DFT code, r²SCAN+rVV10 single point with density of states (12 atoms, 75 k-points, 500-point k-mesh for the density of states): 2.1 min on 16 vCPUs (Intel Xeon)."]}}